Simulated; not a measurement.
{"material": "amorphous Ta₀.₈Si₀.₂O₂.₄ on Ga₂AsSb", "family": "amorphous insulators on silicon, germanium and other cubic channels", "design": {"channel": "Ga2AsSb", "host": "Ta", "guest": "Si", "share": 0.2, "nitrogen": 0}, "what": "one cell of amorphous Ta₀.₈Si₀.₂O₂.₄", "formula": "Ta24O72Si6", "method": "Quenched from the melt with the learned potential PET-MAD, which also gave the vibrations, and relaxed with its cell in r²SCAN (our DFT code). The gap with vibrations is from one snapshot, so its difference from the gap at rest is noisy. A gap is at Γ. It passes over one filled level for every 20 anions, and up to as many empty ones that are spread over fewer than ten atoms. The optical permittivity is from r²SCAN in VASP.", "check_against_measurements": {"summary": "This method failed its check, against internal photoemission from one group on 12 channels and photoemission from seven groups on silicon. Between channels, a change in the insulator's conduction edge over the channel's valence edge was 0.68 eV off (root mean square), where 0.5 was allowed and predicting no change gives 0.70. A change of insulator was 0.69 eV off for electrons, against 0.64, and 0.87 for holes, against 0.92. Without silica, both were about twice as far off as predicting no change. Against internal photoemission, the conduction edges of insulators other than silica lay 0.5 eV too low on silicon, on average, and 0.5 eV too high on germanium. Barriers for holes were 0.7 eV too high on average, and Al₂O₃'s and HfO₂'s on silicon 0.9 to 2.3 eV too high. Nine of the alloy channels weren't compared, SiGe among them. The channel's gap, which the barrier for electrons subtracts, is unchecked, as are the density, the permittivity and the bonds.", "properties": {}}, "caveats": ["By our own rule, a cell is partly crystallised if its cations' strongest Bragg peak is over half a perfect crystal's. Glassy ones have 0.15 to 0.4 of it, and some lie between.", "The hybrid's gaps of these glasses can miss those of real films by about 2 eV either way. Silica's is 9.9 eV against a measured 8.9 (Afanas'ev and Stesmans, 2000)."], "quench_ps": 13.8, "partly_crystallised": false, "density_g_cm3": 5.853, "optical_permittivity_zz": 3.544, "gap_ev": {"r2scan": 4.231, "hse06": 5.293, "dielectric_dependent_pbe0": 6.36, "dielectric_dependent_pbe0_with_vibrations": 6.142}, "cations": {"Si": {"anions_around": 4.0, "median_bond_angstrom": 1.622}, "Ta": {"anions_around": 5.417, "median_bond_angstrom": 1.94}}, "largest_force_left_ev_angstrom": 0.058, "structure_from_learned_potential": {"lattice_angstrom": [[11.71, 0.0, 0.0], [0.0, 11.71, 0.0], [0.0, 0.0, 11.71]], "sites_fractional": [["O", 0.0068, 0.9586, 0.5519], ["Ta", 0.0118, 0.1859, 0.96], ["Ta", 0.5268, 0.4963, 0.7615], ["O", 0.0134, 0.5898, 0.3067], ["Ta", 0.8708, 0.6156, 0.5678], ["O", 0.7545, 0.2184, 0.354], ["O", 0.7157, 0.647, 0.0905], ["Si", 0.7458, 0.2237, 0.9469], ["O", 0.4024, 0.1821, 0.5686], ["O", 0.7938, 0.9889, 0.7408], ["Ta", 0.0468, 0.7241, 0.2319], ["O", 0.7872, 0.9063, 0.4267], ["O", 0.8496, 0.139, 0.9771], ["O", 0.4036, 0.0348, 0.7513], ["O", 0.4133, 0.0518, 0.9977], ["Ta", 0.4957, 0.9252, 0.027], ["O", 0.2268, 0.8981, 0.6503], ["O", 0.9647, 0.3297, 0.8827], ["Ta", 0.9508, 0.8887, 0.418], ["O", 0.1088, 0.2721, 0.0516], ["O", 0.9103, 0.7349, 0.467], ["Ta", 0.4336, 0.3475, 0.0244], ["O", 0.5268, 0.6509, 0.8516], ["O", 0.0894, 0.1148, 0.8457], ["O", 0.7713, 0.2634, 0.8127], ["O", 0.243, 0.219, 0.2233], ["O", 0.0997, 0.7035, 0.7031], ["O", 0.412, 0.2642, 0.3628], ["O", 0.7769, 0.5178, 0.4835], ["O", 0.7363, 0.0895, 0.5331], ["Ta", 0.2555, 0.7422, 0.6643], ["O", 0.6068, 0.343, 0.4728], ["Ta", 0.7697, 0.1459, 0.6733], ["O", 0.4143, 0.4783, 0.8972], ["O", 0.5364, 0.5888, 0.6316], ["O", 0.2629, 0.6475, 0.5316], ["O", 0.4486, 0.2396, 0.1434], ["Ta", 0.0514, 0.4549, 0.3838], ["O", 0.3804, 0.9593, 0.477], ["Ta", 0.8913, 0.9861, 0.1539], ["O", 0.8339, 0.5354, 0.9599], ["O", 0.9661, 0.7186, 0.8921], ["O", 0.9313, 0.8476, 0.237], ["O", 0.0018, 0.534, 0.5224], ["O", 0.621, 0.1785, 0.9672], ["Ta", 0.716, 0.4829, 0.0969], ["Si", 0.1866, 0.3229, 0.1529], ["O", 0.7174, 0.7104, 0.6079], ["O", 0.5905, 0.9641, 0.9046], ["Ta", 0.0582, 0.0361, 0.6894], ["Ta", 0.5548, 0.7463, 0.5778], ["O", 0.3794, 0.6235, 0.0988], ["Ta", 0.8384, 0.7182, 0.999], ["O", 0.5616, 0.4393, 0.0715], ["O", 0.894, 0.7635, 0.6875], ["Ta", 0.7431, 0.0538, 0.3652], ["O", 0.4142, 0.7725, 0.6519], ["O", 0.9366, 0.3486, 0.4015], ["Ta", 0.4577, 0.328, 0.5075], ["O", 0.7375, 0.7674, 0.8668], ["O", 0.7952, 0.2943, 0.587], ["O", 0.4023, 0.8072, 0.9776], ["O", 0.9531, 0.6802, 0.1069], ["O", 0.2896, 0.3898, 0.0829], ["Ta", 0.4601, 0.9195, 0.33], ["Ta", 0.3343, 0.042, 0.6064], ["O", 0.9386, 0.1388, 0.6799], ["O", 0.198, 0.4448, 0.4514], ["Si", 0.316, 0.6835, 0.2075], ["O", 0.749, 0.0436, 0.194], ["Ta", 0.5102, 0.1086, 0.8554], ["Si", 0.0044, 0.7718, 0.7734], ["O", 0.3845, 0.0534, 0.2685], ["Si", 0.2934, 0.5459, 0.4414], ["Ta", 0.7739, 0.3522, 0.4423], ["Ta", 0.839, 0.4274, 0.8389], ["O", 0.0921, 0.8171, 0.361], ["O", 0.0338, 0.906, 0.7857], ["O", 0.75, 0.4458, 0.2401], ["O", 0.8406, 0.8753, 0.0433], ["Ta", 0.3935, 0.6496, 0.9329], ["O", 0.6128, 0.1385, 0.7343], ["O", 0.3674, 0.7994, 0.2606], ["Ta", 0.7463, 0.8384, 0.7274], ["O", 0.1884, 0.7153, 0.158], ["O", 0.6024, 0.8771, 0.6635], ["O", 0.9221, 0.034, 0.3235], ["O", 0.4088, 0.4785, 0.4708], ["Si", 0.3749, 0.1894, 0.2527], ["O", 0.589, 0.0142, 0.3668], ["O", 0.6692, 0.4546, 0.8076], ["O", 0.5295, 0.7893, 0.4283], ["O", 0.5416, 0.9064, 0.1776], ["O", 0.1867, 0.1093, 0.6213], ["O", 0.4681, 0.3764, 0.6717], ["O", 0.4291, 0.2515, 0.8964], ["O", 0.1125, 0.3994, 0.2382], ["O", 0.8776, 0.5202, 0.718], ["O", 0.0119, 0.0647, 0.0828], ["O", 0.7671, 0.3457, 0.0099], ["O", 0.297, 0.593, 0.3117], ["O", 0.2868, 0.6764, 0.8172]]}, "structure_after_r2scan": {"lattice_angstrom": [[12.361, -0.093, 0.279], [-0.093, 11.595, 0.087], [0.279, 0.087, 11.218]], "sites_fractional": [["O", 0.0008, 0.9701, 0.5299], ["Ta", 0.0189, 0.2065, 0.9566], ["Ta", 0.5387, 0.488, 0.762], ["O", 0.0386, 0.5783, 0.287], ["Ta", 0.8608, 0.6229, 0.556], ["O", 0.7415, 0.2194, 0.342], ["O", 0.7143, 0.6542, 0.1042], ["Si", 0.7533, 0.2196, 0.9613], ["O", 0.3989, 0.1814, 0.5776], ["O", 0.7933, 0.9916, 0.7381], ["Ta", 0.0567, 0.729, 0.2275], ["O", 0.787, 0.9027, 0.403], ["O", 0.8597, 0.1508, 0.0054], ["O", 0.4133, 0.042, 0.7648], ["O", 0.4312, 0.048, 0.0115], ["Ta", 0.5033, 0.9166, 0.0284], ["O", 0.2532, 0.8889, 0.6789], ["O", 0.9586, 0.3491, 0.894], ["Ta", 0.9426, 0.8978, 0.396], ["O", 0.133, 0.2782, 0.0316], ["O", 0.897, 0.7361, 0.4394], ["Ta", 0.4424, 0.3528, 0.0361], ["O", 0.5239, 0.6487, 0.8377], ["O", 0.0741, 0.1374, 0.8244], ["O", 0.7861, 0.2569, 0.8205], ["O", 0.2496, 0.196, 0.2116], ["O", 0.0993, 0.7153, 0.7068], ["O", 0.3932, 0.2625, 0.3671], ["O", 0.7703, 0.5235, 0.4797], ["O", 0.7498, 0.082, 0.524], ["Ta", 0.2548, 0.7307, 0.6784], ["O", 0.5923, 0.3535, 0.4517], ["Ta", 0.7736, 0.1539, 0.6627], ["O", 0.4228, 0.476, 0.9016], ["O", 0.5609, 0.5728, 0.6196], ["O", 0.2468, 0.6399, 0.5392], ["O", 0.4554, 0.2361, 0.1514], ["Ta", 0.0424, 0.4464, 0.3821], ["O", 0.3924, 0.9531, 0.4966], ["Ta", 0.8953, 0.009, 0.1372], ["O", 0.8257, 0.541, 0.9684], ["O", 0.9588, 0.7281, 0.8905], ["O", 0.9714, 0.8782, 0.2167], ["O", 0.9865, 0.5381, 0.514], ["O", 0.6376, 0.1618, 0.9738], ["Ta", 0.7083, 0.4902, 0.1036], ["Si", 0.1965, 0.3084, 0.1514], ["O", 0.7191, 0.7156, 0.6079], ["O", 0.5958, 0.9578, 0.8993], ["Ta", 0.0457, 0.0521, 0.6697], ["Ta", 0.5559, 0.7381, 0.5874], ["O", 0.3802, 0.6225, 0.104], ["Ta", 0.8401, 0.7245, 0.0087], ["O", 0.5616, 0.4492, 0.0827], ["O", 0.893, 0.7708, 0.6782], ["Ta", 0.7322, 0.0525, 0.3526], ["O", 0.4116, 0.736, 0.6478], ["O", 0.9136, 0.3595, 0.3884], ["Ta", 0.4526, 0.3268, 0.5084], ["O", 0.741, 0.7661, 0.8748], ["O", 0.768, 0.2997, 0.5775], ["O", 0.4097, 0.8062, 0.9682], ["O", 0.9426, 0.6878, 0.1218], ["O", 0.3009, 0.3862, 0.0964], ["Ta", 0.4654, 0.9115, 0.3389], ["Ta", 0.3354, 0.0376, 0.6231], ["O", 0.9348, 0.1575, 0.6538], ["O", 0.1755, 0.4372, 0.4632], ["Si", 0.3129, 0.6817, 0.2159], ["O", 0.7475, 0.0407, 0.1807], ["Ta", 0.5265, 0.11, 0.8579], ["Si", 0.9972, 0.7821, 0.7632], ["O", 0.3898, 0.044, 0.2781], ["Si", 0.2724, 0.5331, 0.4522], ["Ta", 0.7545, 0.3617, 0.42], ["Ta", 0.8322, 0.4303, 0.8434], ["O", 0.0811, 0.8046, 0.3694], ["O", 0.0248, 0.9198, 0.7697], ["O", 0.7376, 0.4471, 0.2535], ["O", 0.8471, 0.8844, 0.0413], ["Ta", 0.3957, 0.6467, 0.9323], ["O", 0.6222, 0.1457, 0.7289], ["O", 0.3672, 0.7929, 0.275], ["Ta", 0.7435, 0.8397, 0.7292], ["O", 0.1977, 0.7218, 0.1585], ["O", 0.5984, 0.8661, 0.6801], ["O", 0.9108, 0.0512, 0.3091], ["O", 0.3806, 0.4684, 0.4897], ["Si", 0.3722, 0.1795, 0.256], ["O", 0.5854, 0.0148, 0.3716], ["O", 0.6702, 0.4463, 0.8174], ["O", 0.5375, 0.7864, 0.432], ["O", 0.5465, 0.8912, 0.1838], ["O", 0.1878, 0.0942, 0.6131], ["O", 0.4788, 0.3675, 0.6774], ["O", 0.4578, 0.2551, 0.9057], ["O", 0.1148, 0.3683, 0.245], ["O", 0.8668, 0.5258, 0.7167], ["O", 0.0254, 0.0788, 0.0713], ["O", 0.7577, 0.3477, 0.0195], ["O", 0.2873, 0.5817, 0.316], ["O", 0.279, 0.6601, 0.8334]]}, "run_times": ["r²SCAN and HSE06 on the channel's crystal in our DFT code (8 atoms): 91 s on 16 vCPUs (AMD EPYC).", "melt, quench and vibrations of the glass with PET-MAD, 6 runs (102 atoms): 1,055 to 2,287 s each on 4 vCPUs (AMD EPYC, Intel Xeon).", "r²SCAN relaxation of the glass in our DFT code, 6 runs (102 atoms): 179 to 364 s each on 16 vCPUs (AMD EPYC, Intel Xeon).", "levels of the glass in our DFT code, once with HSE06 and twice with dielectric-dependent PBE0, 6 runs (102 atoms): 189 to 661 s each on 16 vCPUs (AMD EPYC, Intel Xeon).", "melt and quench of the insulator on the channel with PET-MAD, 10 runs (236 atoms): 556 to 1,255 s each on 16 vCPUs (AMD EPYC, Intel Xeon).", "r²SCAN relaxation of the stack in our DFT code, 10 runs (236 atoms): 206 to 521 s each on 16 vCPUs (AMD EPYC, Intel Xeon)."]}